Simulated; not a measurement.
{"formula": "BiPO4", "space_group": "P3_121", "property": "Seebeck coefficient against doping and temperature", "of": {"carriers": "holes"}, "method": {"name": "Boltzmann equation at a constant relaxation time, on HSE06's bands with spin–orbit coupling, as our own script fitted them to its levels and r²SCAN's", "program": "The DFT code and BoltzTraP2 26.3.1", "known_error": "In our only tests with gaps over 1 eV in r²SCAN, on three oxides and TiCoSb, whose gaps reach 2.2 eV, it fell short of all 14 measured coefficients, typically by a third."}, "notes": ["BoltzTraP2 interpolated the bands from 61 k-points that symmetry leaves distinct, and misses further points near the edges by about 3 meV.", "Each mass is that of one parabolic band with as many holes and the same conductivity or Seebeck coefficient.", "The values without an axis are for grains of all orientations side by side.", "While one sign of carrier conducts, the coefficient depends on how the relaxation time changes with energy, and not on its length. The second set of values has scattering in proportion to the density of states, which in doped crystals missed measurements by more, nearly always falling short, and sometimes had the wrong sign.", "Doping only moves the Fermi level in the static crystal's bands, which is crude at 10²¹ per cm³. Phonon drag and polarons are left out, and whether the crystal can be so doped or so heated isn't calculated.", "The remaining notes are on the crystal's structure and ground state.", "A real form can lie above another if it is made at high pressure or temperature. DFT can also misrank two forms, as r²SCAN puts rutile above anatase, and hcp Co above bcc.", "With spin–orbit coupling a gap in r²SCAN is usually too narrow, so it needn't be nearer the real one than the gap without."], "caution": "Some of these results are doubtful; see the notes after them.", "structure": {"cell": {"a": 7.004, "c": 6.473}, "sites": [["Bi", "3a", 0.4847, 0, "1/3"], ["P", "3b", 0.4388, 0, "5/6"], ["O", "6c", 0.1231, 0.6237, 0.3268], ["O", "6c", 0.158, 0.3931, 0.0382]], "relaxed_in": "r²SCAN", "starting_structure": "a calculated one from the Materials Project"}, "values": {"net_doping_per_cm3": [1e+18, 1e+19, 1e+20, 1e+21], "seebeck_coefficient_microvolt_per_K": {"300 K": [713, 514, 316, 121], "600 K": [782, 583, 385, 192], "900 K": [826, 628, 429, 234]}, "seebeck_coefficient_with_scattering_by_density_of_states_microvolt_per_K": {"300 K": [662, 464, 270, 94], "600 K": [760, 561, 364, 178], "900 K": [820, 622, 425, 235]}, "seebeck_coefficient_by_axis_microvolt_per_K": {"a": {"300 K": [718, 519, 321, 124], "600 K": [778, 579, 381, 185], "900 K": [816, 618, 420, 224]}, "c": {"300 K": [693, 495, 298, 108], "600 K": [797, 599, 402, 218], "900 K": [858, 660, 462, 270]}}, "conductivity_over_relaxation_time_1e18_per_ohm_m_s": {"300 K": [0.0086, 0.086, 0.84, 6.9], "600 K": [0.0055, 0.055, 0.55, 4.8], "900 K": [0.0044, 0.044, 0.44, 4.1]}, "conductivity_over_relaxation_time_by_axis_1e18_per_ohm_m_s": {"a": {"300 K": [0.01, 0.1, 1.0, 8.4], "600 K": [0.0066, 0.066, 0.65, 5.8], "900 K": [0.0051, 0.051, 0.51, 4.7]}, "c": {"300 K": [0.0054, 0.054, 0.52, 3.8], "600 K": [0.0034, 0.033, 0.33, 3.0], "900 K": [0.003, 0.03, 0.3, 2.9]}}, "fermi_level_below_the_valence_band_top_eV": {"300 K": [-0.16, -0.1, -0.04, 0.03], "600 K": [-0.37, -0.26, -0.14, 0.0], "900 K": [-0.6, -0.43, -0.25, -0.06]}, "conductivity_mass_in_electron_masses": {"300 K": [3.3, 3.3, 3.3, 4.1], "600 K": [5.1, 5.1, 5.2, 5.8], "900 K": [6.4, 6.4, 6.4, 6.8]}, "seebeck_mass_in_electron_masses": {"300 K": [5.5, 5.5, 5.4, 4.5], "600 K": [4.7, 4.7, 4.6, 4.5], "900 K": [4.4, 4.4, 4.4, 4.3]}, "highest_power_factor_over_relaxation_time_1e10_W_per_m_K2_s": {"300 K": 12, "600 K": 18, "900 K": 23}, "doping_at_that_power_factor_per_cm3": {"300 K": 4e+20, "600 K": 1e+21, "900 K": 1e+21}, "seebeck_coefficient_at_that_power_factor_microvolt_per_K": {"300 K": 189, "600 K": 192, "900 K": 234}, "gap_of_these_bands_eV": 4.94}, "ground_state": {"method": "r²SCAN", "program": "dft", "energy_above_hull_meV_per_atom": 10, "magnetic_order": "none"}, "notes_on_the_results": {"notes": ["The bands are r²SCAN's, corrected by a fit to HSE06's own levels at 36 k-points. Near the edges the fit misses a point that is left out of it by about 7 meV, on average.", "The bands have a gap of 4.94 eV, against a gap of 4.10 eV in r²SCAN with spin–orbit coupling.", "Within 0.3 eV of their top, the valence bands have maxima at L (3 valleys), at K (2 valleys, 0.01 eV lower) and at H (2 valleys, 0.17 eV lower). Valleys with a barrier of under 15 meV between them count as one.", "The highest power factor is sought among the dopings of 10¹⁷ to 10²¹ per cm³ that give the coefficient the carriers' own sign, and leave the Fermi level within 0.5 eV of the gap. At 600 and 900 K it is still rising at one of those limits.", "The remaining notes are on the crystal's structure and ground state.", "The crystal lies 10 meV per atom above another structure of this formula, one from the Materials Project in space group P2_1/c.", "Without spin–orbit coupling, a wide gap in r²SCAN of an oxide of Bi is typically within about 10% of the measured edge of absorption."]}, "run_times": {"this_property": ["r²SCAN+SOC single point with band energies, 4 runs (18 atoms, 48 k-points): from 14 s (bands at 6 k-points) to 33 s (bands at 57 k-points) on 16 vCPUs (AMD EPYC), summing to 83 s.", "Gaussian-process model of a hybrid's correction to the bands, 3 runs: 1 s each on 4 vCPUs (AMD EPYC), summing to 3 s.", "HSE06+SOC single point with band energies, 2 runs (18 atoms, 18 k-points, light settings): 5.4 min (bands at 12 k-points) and 7.7 min (bands at 18 k-points) on 16 vCPUs (AMD EPYC).", "BoltzTraP2, band interpolation and Boltzmann transport (18 atoms, 24 bands, 61 irreducible k-points): 4 s on 4 vCPUs (AMD EPYC).", "BoltzTraP2, band interpolation and search for valleys (18 atoms, 24 bands, 61 irreducible k-points): 2 s on 4 vCPUs (AMD EPYC).", "Together these used 3.9 vCPU-hours."]}}